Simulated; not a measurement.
{"formula": "Zr3Pd2Al7", "space_group": "R-3m", "property": "Bader charges", "method": {"name": "r²SCAN, with Bader's analysis of the density", "program": "our DFT code", "known_error": "In our tests on over 100 crystals, our DFT code's and VASP's mean charges of an element differed by 0.01 e in the median, and by about 0.3 e at most, in perchlorates, where our DFT code's match a calculation with all the electrons."}, "notes": ["Sites are numbered by element in the order of the structure's list, and are given only where an element's atoms differ by 0.05 e or more.", "A Bader charge is not an oxidation state: in a salt it's usually smaller, and in an alloy it also counts how the atoms share the space.", "Our own script averages the atoms' charges, and gives any maximum of the density on a bond between two like atoms of a non-metal or metalloid to those atoms.", "Electrons between the atoms, as in an electride, count as an atom's unless the density has a maximum there."], "structure": {"cell": {"a": 5.3, "c": 25.006}, "sites": [["Zr", "3a", 0, 0, 0], ["Zr", "6c", 0, 0, 0.144], ["Pd", "6c", 0, 0, 0.3345], ["Al", "3b", 0, 0, 0.5], ["Al", "18h", 0.1635, 0.8365, 0.2511]], "relaxed_in": "r²SCAN", "starting_structure": "a calculated one from the Alexandria database"}, "values": {"mean_charges_e": {"Zr": 1.22, "Pd": -2.57, "Al": 0.21}, "charges_of_unlike_sites_e": {"Zr1": 1.53, "Zr2": 1.07, "Al1": -0.26, "Al2": 0.29}, "mean_basin_volumes_Å3": {"Zr": 16.9, "Pd": 25.6, "Al": 14.4}}, "ground_state": {"method": "r²SCAN", "program": "our DFT code", "energy_above_hull_meV_per_atom": 16, "magnetic_order": "none"}, "run_times": {"this_property": ["Our DFT code, r²SCAN single point with Bader charges (12 atoms, 500 k-points): 52 s on 4 vCPUs (AMD EPYC)."]}}